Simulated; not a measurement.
{"formula": "LaFeAl5", "space_group": "P4/mmm", "property": "plasma frequency and Fermi velocity", "method": {"name": "r²SCAN", "program": "The DFT code and BoltzTraP2 26.3.1", "known_error": "In our tests on 28 metals, its plasma frequencies missed the measured ones by 13% in the median and were mostly too high, most of all in the magnets Fe and FeSn, at 1.7 and 2.6 times the measured."}, "notes": ["BoltzTraP2 interpolated the bands from 528 irreducible k-points. The sums over the Fermi surface are at 300 K, without spin–orbit coupling. The plasma frequency is Drude's, unscreened. All electrons are taken to have one mean free path λ, which isn't calculated. Correlations that make electrons heavier are left out.", "These are the figures of the magnetic order that is given, and can change much with that order.", "The remaining notes are on the crystal's structure and ground state.", "r²SCAN puts the magnetic metals Cr, Fe and Co too low in energy beside many of their compounds, so one that has been made can seem unstable, most of all where that element is among its competing phases.", "r²SCAN can give a metal moments that are too large, or that the real one lacks, and can choose the wrong order."], "values": {"plasma_frequency_eV": 2.65, "rms_fermi_velocity_1e5_m_per_s": 4.35, "resistivity_times_mean_free_path_1e-16_ohm_m2": 32.5, "lowest_plasma_frequency_eV": 2.59, "highest_plasma_frequency_eV": 2.77, "resistivity_times_mean_free_path_along_best_axis_1e-16_ohm_m2": 28.9, "resistivity_times_mean_free_path_along_worst_axis_1e-16_ohm_m2": 34.7}, "structure": {"cell": {"a": 4.33, "c": 7.107}, "sites": [["La", "1a", 0, 0, 0], ["Fe", "1b", 0, 0, 0.5], ["Al", "1c", 0.5, 0.5, 0], ["Al", "4i", 0, 0.5, 0.3173]], "relaxed_in": "r²SCAN", "starting_structure": "a calculated one from the Alexandria database"}, "ground_state": {"method": "r²SCAN", "program": "dft", "energy_above_hull_meV_per_atom": 139, "magnetic_order": "antiferromagnetic"}, "notes_on_the_results": {"notes": ["The plasma frequency is 2.59 eV in the ab plane and 2.77 along c, with a root mean square of 2.65. On their own k-mesh, these sums have 0.27 states per eV and atom at the Fermi level.", "The resistivity times λ is 34.7 × 10⁻¹⁶ Ω m² in the ab plane and 28.9 along c, with a harmonic mean of 32.5."]}, "run_times": {"this_property": ["r²SCAN single point with band energies, 7 runs (14 atoms, 392 k-points, spin-polarised): from 13 s (bands at 38 k-points) to 45 s (bands at 320 k-points) on 16 vCPUs (Intel Xeon), summing to 3.8 min.", "BoltzTraP2, band interpolation and Boltzmann transport, 4 runs (14 atoms, 12 bands): from 4 s (38 irreducible k-points) to 6 s (528 irreducible k-points) on 4 vCPUs (AMD EPYC), summing to 19 s.", "Together these used 61 vCPU-minutes."]}}